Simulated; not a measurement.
{"formula": "Sr2IrGa", "space_group": "R3m", "property": "Bader charges", "method": {"name": "r²SCAN+rVV10, with Bader's analysis of the density", "program": "our DFT code", "known_error": "In our tests on over 100 crystals, our DFT code's and VASP's mean charges of an element differed by 0.01 e in the median, and by about 0.3 e at most, in perchlorates, where our DFT code's match a calculation with all the electrons."}, "notes": ["Sites are numbered by element in the order of the structure's list, and are given only where an element's atoms differ by 0.05 e or more.", "A Bader charge is not an oxidation state: in a salt it's usually smaller, and in an alloy it also counts how the atoms share the space.", "Our own script averages the atoms' charges, and gives any maximum of the density on a bond between two like atoms of a non-metal or metalloid to those atoms.", "Electrons between the atoms, as in an electride, count as an atom's unless the density has a maximum there.", "The values leave out spin–orbit coupling."], "values": {"mean_charges_e": {"Sr": 0.96, "Ir": -1.87, "Ga": -0.05}, "charges_of_unlike_sites_e": {"Sr1": 0.92, "Sr2": 1.0}, "mean_basin_volumes_Å3": {"Sr": 35.9, "Ir": 36.7, "Ga": 21.2}}, "structure": {"cell": {"a": 4.289, "c": 24.413}, "sites": [["Sr", "3a", 0, 0, 0], ["Sr", "3a", 0, 0, 0.1702], ["Ir", "3a", 0, 0, 0.4182], ["Ga", "3a", 0, 0, 0.7518]], "relaxed_in": "r²SCAN+rVV10", "starting_structure": "a calculated one from the Open Quantum Materials Database"}, "ground_state": {"method": "r²SCAN+rVV10", "program": "our DFT code", "energy_above_hull_meV_per_atom": 0, "magnetic_order": "none"}, "run_times": {"this_property": ["Our DFT code, r²SCAN+rVV10 single point with Bader charges (4 atoms, 2,048 k-points): 34 s on 4 vCPUs (AMD EPYC)."]}}